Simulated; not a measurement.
{"formula": "Ag2ZnSiS4", "space_group": "Pc", "property": "refractive index and optical absorption", "method": {"name": "r²SCAN by independent particles, moved to HSE06's gap, without excitons, local fields, phonons or spin–orbit coupling", "program": "dft", "known_error": "In our tests on 54 crystals with direct gaps over 1.2 eV, it missed the refractive index measured below the gap by 3% on average, while Abbe numbers were about a quarter too high, and absorption near the edge was often only half the measured."}, "notes": ["The onsets share the error of HSE06's gap. In our tests on 80 compounds of Cu or Ag, HSE06 missed the measured gap by 0.35 eV on average, and was usually too narrow.", "The remaining notes are on the crystal's structure and ground state.", "r²SCAN puts Cu's and Ag's filled d levels too high, so such a compound's gap is typically 0.6 to 1.1 eV too narrow, and can close."], "structure": {"cell": {"a": 6.427, "b": 6.551, "c": 10.162, "beta": 128.79}, "sites": [["Ag", "2a", 0, 0.1533, 0], ["Ag", "2a", 0.2337, 0.3202, 0.7472], ["Zn", "2a", 0.7421, 0.3143, 0.2419], ["Si", "2a", 0.4978, 0.1838, 0.4949], ["S", "2a", 0.1528, 0.1996, 0.4813], ["S", "2a", 0.4096, 0.3156, 0.2731], ["S", "2a", 0.6123, 0.1267, 0.0072], ["S", "2a", 0.8165, 0.3403, 0.7187]], "relaxed_in": "r²SCAN", "starting_structure": "a calculated one from the Materials Project"}, "values": {"refractive_index_at_long_wavelengths": 2.36, "electronic_permittivity": 5.59, "refractive_index_at_589_nm": 2.48, "refractive_index_at_589_nm_by_polarisation": {"along b": 2.45, "nearly perpendicular to the ab plane": 2.48, "at 3° from a": 2.5}, "birefringence_at_long_wavelengths": 0.048, "birefringence_at_589_nm": 0.055, "abbe_number": 16, "onset_of_direct_absorption_at_1_per_μm_eV": 3.15, "onset_above_band_gap_eV": 0.2, "onset_of_direct_absorption_at_10_per_μm_eV": 4.21, "direct_absorption_at_589_nm_per_μm": 0, "efficiency_of_an_ideal_solar_cell_0.5_μm_thick_by_direct_absorption_percent": 3.0}, "measured": ["The measured optical gap is 3.28 eV, at an unstated temperature, by diffuse reflectance spectroscopy, taken here to be of the form with space group Pc (Brunetta et al., Journal of Alloys and Compounds, 2012).", "A measured optical gap includes the effect of vibrations, which usually narrow it, by as much as 1 eV in the widest gaps. The exciton's binding lowers it too, and only some calculations include that. It can lie above a calculated one where the gap is indirect or forbidden, or where it is read from a Tauc plot, which depends on the kind of transition that is assumed."], "ground_state": {"method": "r²SCAN", "program": "dft", "energy_above_hull_meV_per_atom": 0, "magnetic_order": "none"}, "notes_on_the_results": {"notes": ["Every transition is moved up by 0.70 eV, which makes the least direct gap 3.07 eV, as in HSE06. The band gap in HSE06 is 2.96 eV, and without phonons nothing is absorbed between the two.", "The transition across r²SCAN's least direct gap, at Γ, is allowed: its Kane energy 2|p|²/m is 1.8 eV, as a mean over polarisations. Another strong transition lies only 0.08 eV higher, and isn't counted.", "Some polarisation reaches 1 per μm at 3.10 eV, and at 3.20 eV all of them do, a spread of 0.10 eV.", "Up to 10 eV, the mean ε₂, smoothed, has peaks of 7.4 at 5.3 eV and 7.6 at 7.1 eV.", "Sunlight (AM1.5G) offers 2.1 mA/cm² above the band gap of 2.96 eV, of which a film 500 nm thick on a mirror, with no reflection at its front, absorbs 1.2. With only the radiative loss of a perfect absorber with that gap, a film's efficiency would be 3.0%."]}, "run_times": {"this_property": ["HSE06 single point with band energies (16 atoms, 36 k-points, bands at 1 k-point): 3.2 min on 16 vCPUs (Intel Xeon).", "r²SCAN single point with independent-particle optics, 2 runs (16 atoms, 54 k-points): 23 s (1 k-point for the optics, 27 empty bands) and 6.1 min (64 empty bands) on 4 vCPUs (AMD EPYC).", "Together these used 78 vCPU-minutes."]}}